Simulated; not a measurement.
{"what": "Decomposition of CH2CHCCH in the gas", "formula": "C4H4", "about": "The first step by which one uncharged molecule falls into two, in the gas, which competes with atomic layer deposition. Routes of several steps, chains of radicals, reactions between molecules and those on surfaces weren't searched, and any of them can be far faster. The molecule is a precursor, a co-reactant or a possible by-product of a cycle that deposits a conductor, and may never have been made. Formulas show which atoms are joined, and no multiple bonds.", "method": {"program": "The DFT code, in Gaussian basis sets, with all electrons and scalar relativity (X2C), but for the values that are marked as in plane waves.", "search": "The learned potential OrbMol-v2 searched each species' shapes, conformers and spins. It also ranked the breaking of every bond outside a ring, and the usual eliminations, in which an atom or group moves through a ring of up to six to another that then leaves. It sought the saddles of up to six with low products. DFT followed the loss of each ligand from a metal, and what the potential found likeliest of the rest. Retro-ene steps, those that break two bonds of a ring, and most within one alkyl group weren't searched.", "structures": "The lowest few forms of each low spin, and the saddles, were relaxed in PBE0-D3(BJ), which also gave the harmonic vibrations. That used x2c-TZVPPall on C and H, and the energies' basis on other atoms.", "energies": "Single points on those structures, each with a search for lower electronic states, in x2c-TZVPPall (quadruple zeta from K on) with added diffuse functions, and with no counterpoise correction. Open shells are unrestricted, and so is a singlet where that lowers it. Each species has the spin that is lowest in ωB97M-V, which is the main method, and a saddle has the molecule's. ωB97M(2) is a double hybrid, which can fail badly for a partly filled d shell.", "CCSD(T)": "On restricted Hartree–Fock orbitals, in x2c-TZVPPall, plus MP2's change on going to x2c-QZVPPall with added diffuse functions. Hf to Hg instead have cc-pwCVTZ-PP and cc-pwCVQZ-PP, with core potentials. The valence is correlated, with any shells just under it. It isn't extrapolated to a complete basis.", "plane_waves": "Four functionals that are used on metals' surfaces are shown for comparison, and enter no rate. They are PAW single points on the same structures and spins, with 10 Å or more between periodic images, and cutoffs centred on 510 or 570 eV. RPBE has no dispersion, and optB88-vdW is close kin to rev-vdW-DF2, so their agreement shows little.", "thermal_terms": "An ideal gas of rigid rotors with unscaled harmonic vibrations, in one conformer. The entropy of modes under about 100 cm⁻¹ is damped by Grimme's formula. All the methods share these terms, and the spin–orbit shift.", "charges_and_bond_orders": "Intrinsic charges come from the DFT code's own form of intrinsic atomic orbitals, and bond orders are Wiberg–Mayer indices in similar orbitals.", "rates": "A channel with a saddle has transition-state theory's rate, with no tunnelling. One without is a rough ceiling, as no path was calculated: the equilibrium constant, times the rate at which its products would rejoin at every collision of hard spheres 5 Å across. That ceiling and kT/h cap every channel. A barrier to rejoining, a change of spin or the need to line up can make the real rate lower by powers of ten. Each is then slowed to 100 Pa of N2 by Lindemann and Hinshelwood's formula, with strong collisions and harmonic states. They're forward rates alone, and an error of 10 kJ/mol changes one 8-fold at 300 °C. The shared entropies' error can be tenfold too, and isn't in the spread."}, "check_against_measurements": "On 36 measured main-group bond enthalpies (nearly all to H, halogens or alkyls, and none of them to Ga or In), ωB97M-V is off by a mean of 10 kJ/mol (3.1%), and passes the marks that were set beforehand. Against 5 measured rates of silanes' and aluminium alkyls' eliminations at high pressure, the rates were off by a mean factor of 18.1 in ωB97M-V, 19.8 in PBE0-D3(BJ) and 86.0 in r²SCAN-D4. As free-energy barriers, in ωB97M-V, 8 differences between them of over 0.2 eV (0.68 on average) were 29% off, and 100% had the right sign. So ωB97M-V missed our pass mark (tenfold, with differences under 50% off and 85% right in sign). No transition metal's rate was checked, nor the slowing at low pressure.", "searched": {"starts_of_the_molecule": 32, "channels_ranked_by_the_learned_potential": 7, "saddles_sought": 1, "saddles_that_it_found": 0}, "doubts": ["A molecule with a ring or a multiple bond often falls apart fastest by a shift of hydrogen, a retro-ene step or its ring's opening, which the total lacks.", "Some of these results are doubtful; see the notes after them."], "channels": [{"reaction": "CH2CHCCH → CH2CCCH + H", "how": "a covalent bond breaks", "products_less_the_molecule": {"enthalpy_at_298_K_kJ_per_mol": {"ωB97M-V": 417.7, "PBE0-D3(BJ)": 393.0, "r²SCAN-D4": 378.8, "ωB97M(2)": 425.8, "CCSD(T)": 423.4}, "agreement": "They agree on its sign, and span 47 kJ/mol, or 11% of ωB97M-V's.", "the_same_in_plane_waves": {"rev-vdW-DF2": 393.5, "r²SCAN+rVV10": 379.3, "optB88-vdW": 390.5, "RPBE": 371.5}, "PBE0-D3(BJ)_entropy_at_298_K_and_1_bar_J_per_mol_K": 124}, "ceiling_on_the_forward_rate_at_300_°C": {"log10_per_s_in_100_Pa_of_N2": {"ωB97M-V": -21.0, "PBE0-D3(BJ)": -18.7, "r²SCAN-D4": -17.4, "ωB97M(2)": -21.7, "CCSD(T)": -21.5}, "in_ωB97M-V": {"at_high_pressure": {"log10_per_s": -20.9, "Arrhenius_energy_kJ_per_mol": 420, "log10_of_the_prefactor_per_s": 17.3}, "log10_of_the_share_of_10_Pa_of_this_reactant_that_this_step_alone_would_split_at_equilibrium": -13.7}}}, {"reaction": "CH2CHCCH → CHCHCCH + H", "how": "a covalent bond breaks", "products_less_the_molecule": {"enthalpy_at_298_K_kJ_per_mol": {"ωB97M-V": 473.7, "PBE0-D3(BJ)": 458.7, "r²SCAN-D4": 451.4, "ωB97M(2)": 475.7, "CCSD(T)": 471.6}, "agreement": "They agree on its sign, and span 24 kJ/mol, or 5% of ωB97M-V's.", "the_same_in_plane_waves": {"rev-vdW-DF2": 468.5, "r²SCAN+rVV10": 451.2, "optB88-vdW": 464.4, "RPBE": 445.8}, "PBE0-D3(BJ)_entropy_at_298_K_and_1_bar_J_per_mol_K": 120}, "ceiling_on_the_forward_rate_at_300_°C": {"log10_per_s_in_100_Pa_of_N2": {"ωB97M-V": -26.2, "PBE0-D3(BJ)": -24.8, "r²SCAN-D4": -24.2, "ωB97M(2)": -26.4, "CCSD(T)": -26.0}, "in_ωB97M-V": {"at_high_pressure": {"log10_per_s": -26.2, "Arrhenius_energy_kJ_per_mol": 476, "log10_of_the_prefactor_per_s": 17.2}, "log10_of_the_share_of_10_Pa_of_this_reactant_that_this_step_alone_would_split_at_equilibrium": -16.4}}}, {"reaction": "CH2CHCCH → CHCCCH + H2", "how": "an elimination", "products_less_the_molecule": {"enthalpy_at_298_K_kJ_per_mol": {"ωB97M-V": 180.4, "PBE0-D3(BJ)": 191.0, "r²SCAN-D4": 174.7, "ωB97M(2)": 173.8, "CCSD(T)": 171.5}, "agreement": "They agree on its sign, and span 19 kJ/mol, or 11% of ωB97M-V's.", "the_same_in_plane_waves": {"rev-vdW-DF2": 161.1, "r²SCAN+rVV10": 175.5, "optB88-vdW": 157.5, "RPBE": 155.2}, "PBE0-D3(BJ)_entropy_at_298_K_and_1_bar_J_per_mol_K": 100}, "saddle": "In 48 tries the learned potential found no saddle that joins these, which doesn't show that there is none. It has no rate."}], "these_channels_together": {"conditions": "10 Pa of the vapour in 100 Pa of N2. In ωB97M-V at 300 °C the fastest is CH2CHCCH → CH2CCCH + H, which has only a ceiling. It's for single molecules, with no oligomer counted.", "fastest_of_them_at_300_°C": "the same in every method", "log10_of_the_ceiling_on_the_forward_rate_per_s": {"100 °C": {"ωB97M-V": -41.4, "PBE0-D3(BJ)": -37.9, "r²SCAN-D4": -35.9, "ωB97M(2)": -42.5, "CCSD(T)": -42.2}, "200 °C": {"ωB97M-V": -29.0, "PBE0-D3(BJ)": -26.3, "r²SCAN-D4": -24.7, "ωB97M(2)": -29.9, "CCSD(T)": -29.6}, "300 °C": {"ωB97M-V": -21.0, "PBE0-D3(BJ)": -18.7, "r²SCAN-D4": -17.4, "ωB97M(2)": -21.7, "CCSD(T)": -21.5}, "400 °C": {"ωB97M-V": -15.3, "PBE0-D3(BJ)": -13.4, "r²SCAN-D4": -12.3, "ωB97M(2)": -15.9, "CCSD(T)": -15.7}}, "spread_across_methods_in_powers_of_ten": {"100 °C": 6.6, "200 °C": 5.2, "300 °C": 4.3, "400 °C": 3.6}, "°C_at_which_the_ceiling_on_the_forward_rate_reaches_0.01_per_s": {"ωB97M-V": "over 800", "PBE0-D3(BJ)": "over 800", "r²SCAN-D4": 790, "ωB97M(2)": "over 800", "CCSD(T)": "over 800"}, "°C_at_which_CH2CHCCH → CH2CCCH + H_alone_would_split_1%_of_10_Pa_of_its_reactant_at_equilibrium": {"ωB97M-V": "over 800", "PBE0-D3(BJ)": "over 800", "r²SCAN-D4": "over 800", "ωB97M(2)": "over 800", "CCSD(T)": "over 800"}}, "species": [{"species": "CH2CHCCH", "spin_in_ωB97M-V": "singlet", "in_PBE0-D3(BJ)": {"bond_lengths_Å": {"C–H": [1.06, 1.08, 1.09], "C–C": [1.2, 1.33, 1.42]}, "dipole_moment_D": 0.43, "highest_filled_level_eV": -7.22, "orbital_gap_eV": 6.16, "zero_point_energy_kJ_per_mol": 161.0, "entropy_at_298_K_J_per_mol_K": 277, "atoms_Å": "C 0.000 0.000 0.000; H 0.383 0.428 -0.895; C -0.434 -0.493 1.008; C -0.941 -1.040 2.213; H -1.002 -0.359 3.057; C -1.332 -2.305 2.354; H -1.711 -2.665 3.302; H -1.283 -3.006 1.531"}}, {"species": "CH2CCCH", "spin_in_ωB97M-V": "doublet", "in_PBE0-D3(BJ)": {"bond_lengths_Å": {"C–H": [1.06, 1.09], "C–C": [1.23, 1.3, 1.32]}, "atoms_Å": "C 0.000 0.000 0.000; H 0.560 0.332 -0.841; C -0.648 -0.385 0.971; C -1.340 -0.797 2.011; C -2.026 -1.203 3.041; H -2.094 -2.257 3.303; H -2.559 -0.506 3.684"}}, {"species": "H", "spin_in_ωB97M-V": "doublet"}, {"species": "CHCHCCH", "spin_in_ωB97M-V": "doublet", "in_PBE0-D3(BJ)": {"bond_lengths_Å": {"C–H": [1.06, 1.08, 1.09], "C–C": [1.2, 1.31, 1.42]}, "atoms_Å": "C 0.000 0.000 0.000; H 0.262 0.142 -1.021; C -0.298 -0.164 1.153; C -0.644 -0.341 2.521; H -0.444 0.494 3.191; C -1.180 -1.445 2.992; H -1.487 -2.405 2.609"}}, {"species": "CHCCCH", "spin_in_ωB97M-V": "singlet", "in_PBE0-D3(BJ)": {"bond_lengths_Å": {"C–H": [1.06], "C–C": [1.2, 1.36]}, "atoms_Å": "C 0.000 0.000 0.000; H -0.518 0.660 0.654; C 0.586 -0.747 -0.740; C 1.250 -1.593 -1.579; C 1.837 -2.340 -2.319; H 2.355 -3.000 -2.973"}}, {"species": "H2", "spin_in_ωB97M-V": "singlet", "in_PBE0-D3(BJ)": {"bond_lengths_Å": {"H–H": [0.74]}, "atoms_Å": "H 0.000 0.000 0.000; H -0.017 0.678 -0.309"}}], "relaxed_again_in_plane_waves": {"method": "From the same search, relaxed in rev-vdW-DF2 with the spin held, and with vibrations by finite differences. Its entropy is harmonic, at 1 bar, with softer modes raised to 50 cm⁻¹.", "species": [{"species": "CH2CHCCH", "in_rev-vdW-DF2": {"spin": "singlet", "entropy_at_298_K_J_per_mol_K": 279, "wavenumbers_cm⁻¹_(imaginary_as_negative)": "212 303 540 594 623 679 879 910 969 1081 1280 1400 1610 2131 3045 3065 3156 3385"}}]}, "notes_on_the_results": {"doubts": ["The total lacks CH2CHCCH → CHCCCH + H2, which has no rate but may be faster."]}, "run_times": ["search over shapes, conformers and spins, with the learned potential OrbMol-v2, 5 runs (2 to 8 atoms): 13 to 32 s each on 4 vCPUs (AMD EPYC, Intel Xeon).", "rev-vdW-DF2 relaxations and vibrations in plane waves, in the DFT code (8 atoms): 385 s on 8 vCPUs (AMD EPYC).", "single points in four functionals in plane waves, in the DFT code, 7 runs (1 to 8 atoms): 44 to 149 s each on 8 vCPUs (AMD EPYC).", "PBE0-D3(BJ) relaxations and vibrations, in the DFT code, 6 runs (1 to 8 atoms): 3 to 114 s each on 4 vCPUs (AMD EPYC).", "single points in four functionals, with PBE0's charges and bond orders, in the DFT code, 6 runs (1 to 8 atoms): 4 to 41 s each on 4 vCPUs (AMD EPYC).", "survey of the ways to fall apart, with the learned potential OrbMol-v2 (8 atoms): 20 s on 4 vCPUs (AMD EPYC).", "CCSD(T) in a triple-zeta basis, and MP2 in a quadruple-zeta one, in the DFT code, 4 runs (6 to 8 atoms): 9 to 33 s each on 8 vCPUs (AMD EPYC).", "CCSD(T) in a triple-zeta basis, and MP2 in a quadruple-zeta one, in the DFT code, 2 runs (1 to 2 atoms): 2 to 3 s each on 4 vCPUs (AMD EPYC).", "search for a saddle point, with the learned potential OrbMol-v2 (8 atoms): 176 s on 4 vCPUs (Intel Xeon)."]}